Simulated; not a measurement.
{"formula": "Sc3AgC", "space_group": "Pm-3m", "property": "relaxed structure and formation energy", "method": {"name": "r²SCAN", "program": "dft", "known_error": "On alloys and other crystals with few anions or none in our tests, it missed measured formation enthalpies by 0.05 eV per atom and volumes by 1.5% on average. Its competing phases and elements may have used any of our builds. Put on one zero, their energies agreed within 0.13 meV per atom in nine of ten, but about one magnetic run in fifty ended in another state."}, "notes": ["A learned potential took the relaxation's first steps, and DFT finished it. No distortion of lower symmetry was looked for, except any that an order of spins or orbitals brings, so the crystal may be unstable against one.", "The hull is built from a list of measured and predicted phases of these elements, in the same method. Most of those were relaxed by a learned potential and then loosely by DFT, which in a few left the potential's cell as it was.", "In our tests the cohesive energies of 22 transition metals missed by 0.4 eV per atom on average, and a compound carries its elements' errors in proportion.", "The states at the Fermi level are averaged over about 0.1 eV.", "The formation energy is relative to hcp Sc (ferromagnetic in r²SCAN, unlike the real metal; the moments lower that metal by about 40 meV per Sc atom), fcc Ag and graphite."], "caution": "Some of these results are doubtful; see the notes after them.", "structure": {"cell": {"a": 4.513}, "sites": [["Sc", "3c", 0, 0.5, 0.5], ["Ag", "1a", 0, 0, 0], ["C", "1b", 0.5, 0.5, 0.5]], "relaxed_in": "r²SCAN", "before_relaxation": {"source": "a calculated one from the Open Quantum Materials Database", "space_group": "Pm-3m", "cell": {"a": 4.527}, "sites": [["Sc", "3c", 0, 0.5, 0.5], ["Ag", "1a", 0, 0, 0], ["C", "1b", 0.5, 0.5, 0.5]]}}, "values": {"formation_energy_eV_per_atom": -0.456, "energy_above_hull_meV_per_atom": 19, "cohesive_energy_eV_per_atom": 4.97, "band_gap_eV": 0.0, "states_at_fermi_level_per_eV_per_atom": 0.6, "unenhanced_sommerfeld_coefficient_mJ_per_K2_per_mol_of_atoms": 1.4, "density_g_per_cm3": 4.6, "volume_Å3_per_atom": 18.38, "magnetic_order": "ferromagnetic", "kind_of_order_is_decided_in_this_method": true, "net_moment_μB_per_formula_unit": 1.59, "dimensions_of_bonding": 3, "is_polar": false, "nearest_neighbours_Å": {"Sc–C": 2.26, "Sc–Ag": 3.19}, "neighbours": {"Sc": "2 C at 2.26 Å (180° apart), 8 Sc at 3.19 Å and 4 Ag at 3.19 Å", "Ag": "12 Sc at 3.19 Å [cuboctahedron]", "C": "6 Sc at 2.26 Å [CSc₆ octahedron]"}, "lowest_mixture_of_other_formulas": [{"formula": "Sc2C", "space_group": "R-3m", "share_of_atoms": 0.6, "formation_energy_eV_per_atom": -0.579, "structure_is_by_analogy": true}, {"formula": "ScAg", "space_group": "Pm-3m", "share_of_atoms": 0.4, "formation_energy_eV_per_atom": -0.266, "structure_is_from": "the Materials Project"}], "energy_above_that_mixture_meV_per_atom": -2}, "notes_on_the_results": {"notes": ["The crystal lies 19 meV per atom above another structure of this formula, one from OQMD in space group I4/mcm. That structure has a formation energy of −0.474 eV per atom and 18.2 Å³ per atom, and is listed with 10 atoms in its primitive cell. On its own mesh of k-points, that structure's gap is zero in r²SCAN.", "DFT often gives a metal weak moments that the real one lacks, so this one's may not be real."]}, "run_times": {"relaxation_and_ground_state": ["The learned potential PET-MAD, first guess at the structure, which DFT may not use (5 atoms): 10 s on 4 vCPUs (AMD EPYC).", "r²SCAN single point, 10 runs: from 5 s (5 atoms, 500 k-points, spin-polarised, light settings) to 31 s (10 atoms, 216 k-points, spin-polarised, light settings) on 4 vCPUs (Intel Xeon), summing to 2.3 min.", "r²SCAN single point (20 atoms, 108 k-points, spin-polarised, light settings): 10 s on 16 vCPUs (Intel Xeon).", "r²SCAN relaxation (5 atoms, 500 k-points, spin-polarised, 5 steps): 13 s on 4 vCPUs (Intel Xeon).", "r²SCAN single point with band energies (5 atoms, 11×11×11 k-mesh, bands at 118 k-points, spin-polarised): 22 s on 4 vCPUs (Intel Xeon).", "Together these used 15 vCPU-minutes."]}}